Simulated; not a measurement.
{"property": "hyperfine couplings of a paramagnetic defect, as ESR and ENDOR would see them", "host": "α-quartz SiO₂", "formula": "SiO2", "defect": "Tc on a site of Si", "symbol": "Tc_Si", "charge": 1, "spin_S": "1", "method": "Every coupling is calculated by DFT, and not measured, in the plane-wave PAW program VASP 6.6.1 (a patched build), with the tensors as in Szász, Hornos, Marsman and Gali (Phys. Rev. B 88, 075202). Each is under its method's name: the screened hybrid HSE06; DD-PBE0, an unscreened hybrid with a share of 1/ε∞ = 0.417 of exact exchange (with ε∞ from r²SCAN in our DFT code); the meta-GGA r²SCAN; or the GGA PBEsol. With less exact exchange a trapped carrier tends to spread further. The cell has 144 sites, on r²SCAN's lattice from our DFT code, with the Γ point alone, a cutoff of 400 eV and the PAW files O, Si_GW and Tc_sv_GW. The starting structure and the spin came from an earlier search over sites, shapes and spins, in r²SCAN and HSE06 in our DFT code. HSE06 relaxed it at that spin, aiming at forces under 0.05 eV/Å. Each method was then made self-consistent at that one structure and spin, from HSE06's orbitals. The contact term includes VASP's perturbative term for the core's polarisation at O and Tc, which VASP finds with a GGA's potential in every method. It leaves out the frozen core's polarisation at Si. No zero-field splitting is given, since this method can't give one for spins on heavier atoms or on separate anions. The calculation is scalar-relativistic, with no spin–orbit coupling, and so has no g shift and no orbital term. It has no vibrations either. Nuclear spins, moments and abundances are from EasySpin's table, after Stone (IAEA INDC(NDS)-0658 and 0650).", "lab_check": "For transition-metal guests' own nuclei, the method missed its check against 28 measured couplings: HSE06's median error in a coupling's size was 39%, with 8 within 30%. DD-PBE0's was 39%, r²SCAN's 51% and PBEsol's 48%. Even the 16 d³ and d⁵ ions of V to Fe, which have little orbital moment, were all too small in size in HSE06, by 30 to 57%. The 5 d⁷ and d⁸ ions of Co, Ni and Cu, whose orbital term is left out, were all too large, by 15 to 216%. For nuclei other than transition-metal guests' own, the method passed its check against 73 measured couplings of 45 centres: HSE06's median error in a coupling's size was 7%, with 65 within 30%. DD-PBE0's was 7%, r²SCAN's 10% and PBEsol's 19%. HSE06's median error in 16 measured quadrupole couplings' sizes was 8%, and 58 of 71 centres had the point group of their source's model. Signs weren't checked, and many of the measured values were read from abstracts or from others' tables. Another 8 measured centres have no finished calculation.", "known_error": "In tests in HSE06 on a few centres, the largest coupling of the atom with the most spin changed by up to 7% in a cell twice as large (5 centres, in SiC, AlN, Si₃N₄ and HfO₂), by up to 3% with a higher cutoff and finer grids (9 centres), and by under 1% when relaxed further (10). In the first two of those tests, weaker couplings changed by up to 11% and 6%. All of those were at the Γ point. For five more centres in smaller cells of InGaZnO₄, In₂O₃ and ZnO, three of them at a mean-value point, the higher cutoff and finer grids changed none by over 4%. In narrower gaps the spin reaches further, and the errors are larger: for Se⁺ in Si, in PBEsol, 512 sites on a mesh changed the nearest Si's coupling by about 20%, and a weaker one by over a factor of two. Each PAW file was tested on a few small radicals or free ions, against all-electron X2C in PySCF in the same functional, with the coupling's operator by our own code. Each isotope below has VASP's error in a for the worst test with s-like spin, and for the worst with pure p or d spin, whose a comes from polarisation alone, where there was such a test. Those errors are percentages of the all-electron HSE06 value, and a positive one lies on the side away from zero. With p or d spin, much of r²SCAN's and PBEsol's difference from HSE06 in a is this error in the core's treatment, so b and the atoms' spins compare the functionals more fairly. The field gradients weren't tested in that way. Quadrupole couplings of B, Zn, Ga, Ge and In may be somewhat off. Searching 47 defects again, with three times the random moves, found a state that was over 0.1 eV lower at 5 of their 154 stable charges (3%), all in oxides.", "definitions": "Couplings are for H = S·A·I, with the state's whole spin S, and include the sign of the isotope's magnetic moment. The isotropic part a is the contact term. The axial part b is half of the dipolar principal value of largest size, so an axial tensor has a + 2b along its axis and a − b across it. At g = 2, 28.0 MHz splits a line by 1 mT. Vzz is the electric field gradient's principal value of largest size, and η is |Vxx − Vyy|/|Vzz|. In the methods other than HSE06, b and Vzz are from the principal values whose axes lie nearest to HSE06's. An atom's spin is the net spin, in electrons, of all the space that is nearer to it than to any other atom, so a vacancy's is shared among its neighbours. The parts by angular momentum are those within its PAW sphere, which misses much of a diffuse orbital and can take in some of a neighbour's. Places are in Å from the defect's middle. They and the axes are in the Cartesian frame of the primitive cell below. A small v is a vacancy.", "notes": ["Spin lies in the d shell of Tc. Except in high-spin d⁵ and octahedral d³, the missing orbital term can change its couplings by up to a factor of three, or even their sign."], "structure_in_HSE06": {"in_words": "One Tc lies on a 4-fold site of Si, with 4 O at 1.80 Å.", "atoms_as_element_x_y_z_spin": ["Tc 0.00 0.00 0.00 1.38", "O 0.03 -1.23 -1.31 0.13", "O -1.07 -0.59 1.32 0.13", "O 1.62 0.35 0.69 0.15", "O -0.51 1.58 -0.69 0.15"]}, "spin_on_all_atoms_by_element": {"HSE06": {"O": 0.59, "Si": 0.03, "Tc": 1.38}, "DD-PBE0": {"O": 0.54, "Si": 0.02, "Tc": 1.43}, "r²SCAN": {"O": 0.61, "Si": 0.03, "Tc": 1.35}, "PBEsol": {"O": 0.67, "Si": 0.04, "Tc": 1.29}}, "isotopes": {"⁹⁹Tc": {"I": "9/2", "γ/2π_MHz/T": 9.629, "Q_barn": -0.129, "natural_abundance_percent": 0.0, "tests_on_radicals": {"with pure d spin": {"all_electron_a_in_HSE06_MHz": -621, "VASP's_error_percent": {"HSE06": 1, "r²SCAN": 2, "PBEsol": 0}}}}, "¹⁷O": {"I": "5/2", "γ/2π_MHz/T": -5.774, "Q_barn": -0.0256, "natural_abundance_percent": 0.038, "tests_on_radicals": {"with s-like spin": {"all_electron_a_in_HSE06_MHz": -275, "VASP's_error_percent": {"HSE06": 3, "r²SCAN": 15, "PBEsol": 6}}, "with pure p spin": {"all_electron_a_in_HSE06_MHz": -58.8, "VASP's_error_percent": {"HSE06": 5, "r²SCAN": 69, "PBEsol": 19}}, "VASP's_error_in_b_in_HSE06_percent": 2}}, "²⁹Si": {"I": "1/2", "γ/2π_MHz/T": -8.465, "natural_abundance_percent": 4.6832, "tests_on_radicals": {"with s-like spin": {"all_electron_a_in_HSE06_MHz": -416, "VASP's_error_percent": {"HSE06": 1, "r²SCAN": -5, "PBEsol": 2}}, "with pure p spin": {"all_electron_a_in_HSE06_MHz": -145, "VASP's_error_percent": {"HSE06": 3, "r²SCAN": -15, "PBEsol": 8}}, "VASP's_error_in_b_in_HSE06_percent": -1}}}, "about_the_shells": "No symmetry was imposed on the runs. The approximate point group has those of the crystal's operations that keep the nearby atoms within 0.07 Å (0.2 Å in a flexible network, if its bonds match), and the main spins and their couplings within 15%, in HSE06 or on a mesh if one was run. Spins and tensors are averaged over it, since the supercell and its k-point often have less symmetry than the defect. Where they split like nuclei by more than that, the group found is too low. A shell is the nuclei of one element that lie about as far from the defect's middle and whose principal values match within about 5% of the largest, by symmetry or by chance. Its values are their mean, and its place, neighbours and axis are those of one of them. Only the defect's own atoms, those with the most spin and the most strongly coupled are given, and none that lies nearly as close to the defect's image in the next cell. The values are for one frozen structure, whose spin can be gathered on fewer atoms than ESR finds. A real centre that hops or tunnels between like distortions shows their average, and one on another of the host's sites may differ.", "approximate_point_group": "C2", "shells": [{"nucleus": "⁹⁹Tc", "count": 1, "role": "the defect's own and the one with the most spin in HSE06", "place_Å": "0.00 0.00 0.00", "neighbours": "4 O at 1.80 Å", "spin_on_each_atom": {"HSE06": 1.379, "DD-PBE0": 1.431, "r²SCAN": 1.352, "PBEsol": 1.286}, "spin_in_its_sphere_in_HSE06": {"s": 0.005, "p": -0.006, "d": 1.364, "f": -0.001}, "isotropic_a_MHz": {"HSE06": -322, "DD-PBE0": -387, "r²SCAN": -302, "PBEsol": -222}, "core's_part_of_a_in_HSE06_MHz": -75.6, "axial_b_MHz": {"HSE06": -7.82, "DD-PBE0": -8.15, "r²SCAN": -7.28, "PBEsol": -7.28}, "principal_values_in_HSE06_MHz": [-338, -320, -308], "axis_of_b_in_HSE06": "-0.51 0.29 0.81", "quadrupole_coupling_eQVzz/h_MHz": {"HSE06": -12.6, "DD-PBE0": -12.9, "r²SCAN": -12.9, "PBEsol": -11.9}, "η_in_HSE06": 0.08}, {"nucleus": "¹⁷O", "count": 2, "place_Å": "-0.51 1.58 -0.69", "from_the_nearest_atom_with_the_most_spin_Å": 1.8, "neighbours": "1 Si at 1.67 Å and 1 Tc at 1.80 Å", "spin_on_each_atom": {"HSE06": 0.152, "DD-PBE0": 0.142, "r²SCAN": 0.158, "PBEsol": 0.17}, "spin_in_its_sphere_in_HSE06": {"s": 0.002, "p": 0.109}, "isotropic_a_MHz": {"HSE06": -7.12, "DD-PBE0": -8.81, "r²SCAN": -12.6, "PBEsol": -4.21}, "core's_part_of_a_in_HSE06_MHz": 9.91, "axial_b_MHz": {"HSE06": 7.28, "DD-PBE0": 7.32, "r²SCAN": 6.99, "PBEsol": 6.98}, "principal_values_in_HSE06_MHz": [-18.4, -10.3, 7.43], "axis_of_b_in_HSE06": "-0.41 0.77 -0.48", "quadrupole_coupling_eQVzz/h_MHz": {"HSE06": -5.47, "DD-PBE0": -5.69, "r²SCAN": -5.25, "PBEsol": -4.97}, "η_in_HSE06": 0.2}, {"nucleus": "¹⁷O", "count": 2, "place_Å": "0.03 -1.23 -1.31", "from_the_nearest_atom_with_the_most_spin_Å": 1.8, "neighbours": "1 Si at 1.66 Å and 1 Tc at 1.80 Å", "spin_on_each_atom": {"HSE06": 0.133, "DD-PBE0": 0.124, "r²SCAN": 0.137, "PBEsol": 0.147}, "spin_in_its_sphere_in_HSE06": {"s": 0.002, "p": 0.092}, "isotropic_a_MHz": {"HSE06": -6.27, "DD-PBE0": -7.72, "r²SCAN": -11.2, "PBEsol": -3.63}, "core's_part_of_a_in_HSE06_MHz": 8.39, "axial_b_MHz": {"HSE06": 6.32, "DD-PBE0": 6.44, "r²SCAN": 6.03, "PBEsol": 5.88}, "principal_values_in_HSE06_MHz": [-15.8, -9.42, 6.38], "axis_of_b_in_HSE06": "-0.11 0.73 0.68", "quadrupole_coupling_eQVzz/h_MHz": {"HSE06": -5.12, "DD-PBE0": -5.35, "r²SCAN": -4.86, "PBEsol": -4.58}, "η_in_HSE06": 0.38}, {"nucleus": "²⁹Si", "count": 2, "place_Å": "-1.56 2.07 -1.89", "from_the_nearest_atom_with_the_most_spin_Å": 3.21, "neighbours": "4 O at 1.59 to 1.67 Å", "spin_on_each_atom": {"HSE06": 0.007, "DD-PBE0": 0.006, "r²SCAN": 0.008, "PBEsol": 0.01}, "spin_in_its_sphere_in_HSE06": {"s": 0.002, "p": 0.003, "d": 0.003}, "isotropic_a_MHz": {"HSE06": -7.45, "DD-PBE0": -6.18, "r²SCAN": -8.57, "PBEsol": -10.3}, "axial_b_MHz": {"HSE06": -1.05, "DD-PBE0": -1.0, "r²SCAN": -1.07, "PBEsol": -1.12}, "principal_values_in_HSE06_MHz": [-9.54, -6.57, -6.23], "axis_of_b_in_HSE06": "0.47 -0.61 0.64"}, {"nucleus": "²⁹Si", "count": 2, "place_Å": "1.06 -2.40 -1.88", "from_the_nearest_atom_with_the_most_spin_Å": 3.23, "neighbours": "4 O at 1.59 to 1.66 Å", "spin_on_each_atom": {"HSE06": 0.007, "DD-PBE0": 0.006, "r²SCAN": 0.008, "PBEsol": 0.009}, "spin_in_its_sphere_in_HSE06": {"s": 0.001, "p": 0.003, "d": 0.003}, "isotropic_a_MHz": {"HSE06": -6.18, "DD-PBE0": -5.1, "r²SCAN": -7.18, "PBEsol": -8.52}, "axial_b_MHz": {"HSE06": -0.98, "DD-PBE0": -0.94, "r²SCAN": -1.0, "PBEsol": -1.03}, "principal_values_in_HSE06_MHz": [-8.14, -5.39, -5.03], "axis_of_b_in_HSE06": "-0.38 0.71 0.60"}, {"nucleus": "¹⁷O", "count": 2, "place_Å": "-0.65 2.64 -3.07", "from_the_nearest_atom_with_the_most_spin_Å": 4.1, "neighbours": "2 Si at 1.60 to 1.62 Å", "spin_on_each_atom": {"HSE06": 0.002, "DD-PBE0": 0.002, "r²SCAN": 0.003, "PBEsol": 0.004}, "spin_in_its_sphere_in_HSE06": {"p": 0.002}, "isotropic_a_MHz": {"HSE06": -0.82, "DD-PBE0": -0.68, "r²SCAN": -1.04, "PBEsol": -1.1}, "core's_part_of_a_in_HSE06_MHz": 0.12, "axial_b_MHz": {"HSE06": -0.32, "DD-PBE0": -0.29, "r²SCAN": -0.35, "PBEsol": -0.39}, "principal_values_in_HSE06_MHz": [-1.46, -0.55, -0.44], "axis_of_b_in_HSE06": "0.33 -0.58 0.75", "quadrupole_coupling_eQVzz/h_MHz": {"HSE06": -5.24, "DD-PBE0": -5.34, "r²SCAN": -4.99, "PBEsol": -4.96}, "η_in_HSE06": 0.21}, {"nucleus": "¹⁷O", "count": 2, "place_Å": "1.98 -1.71 -3.00", "from_the_nearest_atom_with_the_most_spin_Å": 3.98, "neighbours": "2 Si at 1.60 to 1.62 Å", "spin_on_each_atom": {"HSE06": 0.003, "DD-PBE0": 0.003, "r²SCAN": 0.004, "PBEsol": 0.005}, "spin_in_its_sphere_in_HSE06": {"p": 0.003}, "isotropic_a_MHz": {"HSE06": -0.39, "DD-PBE0": -0.36, "r²SCAN": -0.56, "PBEsol": -0.45}, "core's_part_of_a_in_HSE06_MHz": 0.23, "axial_b_MHz": {"HSE06": -0.42, "DD-PBE0": -0.38, "r²SCAN": -0.45, "PBEsol": -0.5}, "principal_values_in_HSE06_MHz": [-1.23, 0.07, -0.01], "axis_of_b_in_HSE06": "0.65 -0.44 -0.63", "quadrupole_coupling_eQVzz/h_MHz": {"HSE06": -5.41, "DD-PBE0": -5.51, "r²SCAN": -5.16, "PBEsol": -5.12}, "η_in_HSE06": 0.25}, {"nucleus": "¹⁷O", "count": 2, "place_Å": "-3.47 0.20 0.64", "from_the_nearest_atom_with_the_most_spin_Å": 3.53, "neighbours": "2 Si at 1.60 to 1.62 Å", "spin_on_each_atom": {"HSE06": 0.001, "DD-PBE0": 0.001, "r²SCAN": 0.002, "PBEsol": 0.003}, "spin_in_its_sphere_in_HSE06": {"p": 0.001}, "isotropic_a_MHz": {"HSE06": -0.59, "DD-PBE0": -0.41, "r²SCAN": -0.67, "PBEsol": -0.92}, "core's_part_of_a_in_HSE06_MHz": 0.11, "axial_b_MHz": {"HSE06": -0.32, "DD-PBE0": -0.3, "r²SCAN": -0.33, "PBEsol": -0.36}, "principal_values_in_HSE06_MHz": [-1.23, -0.3, -0.24], "axis_of_b_in_HSE06": "0.94 -0.35 -0.04", "quadrupole_coupling_eQVzz/h_MHz": {"HSE06": -5.28, "DD-PBE0": -5.37, "r²SCAN": -5.03, "PBEsol": -5.02}, "η_in_HSE06": 0.29}], "agreement_between_methods": {"about": "Each is against HSE06. The overlap is 1 − Σ|s − s′|/Σ(|s| + |s′|) over all atoms, and is 1 where their spins are the same. The counts and the mean are over the shells above that have a principal value of 5 MHz or more in HSE06, and the mean is of the changes' sizes, in the principal value whose axis lies nearest to that of HSE06's largest.", "DD-PBE0": {"overlap_of_the_atoms'_spins": 0.97, "shells_with_the_same_sign_of_a": "5 of 5", "same_strongest_shell": true, "mean_change_in_the_largest_principal_value_percent": 13}, "r²SCAN": {"overlap_of_the_atoms'_spins": 0.99, "shells_with_the_same_sign_of_a": "5 of 5", "same_strongest_shell": true, "mean_change_in_the_largest_principal_value_percent": 18}, "PBEsol": {"overlap_of_the_atoms'_spins": 0.95, "shells_with_the_same_sign_of_a": "5 of 5", "same_strongest_shell": true, "mean_change_in_the_largest_principal_value_percent": 26}}, "host_crystal": {"space_group": "P3_221", "primitive_cell_Å": ["4.9192 0.0000 0.0000", "-2.4596 4.2602 0.0000", "0.0000 0.0000 5.4160"], "supercell_matrix": [[-2, 1, 0], [-2, -3, 0], [2, 1, 2]], "nearest_image_Å": 13}, "run_times": ["a rough start in PBEsol or PBEsol+U, an HSE06 relaxation, and the couplings in HSE06 and then in the three other methods, in VASP (144 atoms): 4,130 s on 16 vCPUs (Intel Xeon)."]}